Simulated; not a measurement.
{"formula": "RbURuO6", "space_group": "Imma", "property": "relaxed structure and formation energy", "method": {"name": "r²SCAN", "program": "dft", "known_error": "On compounds of Pa to Cm in our tests, with or without rVV10, it missed over 50 measured formation enthalpies by 0.07 to 0.08 eV per atom and 147 volumes by 2.2% on average. Its competing phases and elements may have used any of our builds. Put on one zero, their energies agreed within 0.13 meV per atom in nine of ten, but about one magnetic run in fifty ended in another state."}, "notes": ["A learned potential took the relaxation's first steps, and DFT finished it. No distortion of lower symmetry was looked for, except any that an order of spins or orbitals brings, so the crystal may be unstable against one.", "The values with spin–orbit coupling rest on a further run, with no atom moved and the spins started along c. All the others leave it out. With Pa to Cm we haven't tested the coupling's effect on the formation energy against measurement, and it can differ much between functionals and between programs.", "The hull is built from a list of measured and predicted phases of these elements, in the same method. Most of those were relaxed by a learned potential and then loosely by DFT, which in a few left the potential's cell as it was.", "In our tests the cohesive energies of 22 transition metals missed by 0.4 eV per atom on average, and a compound carries its elements' errors in proportion.", "In our tests the cohesive energies of Th to Cm missed by up to 1 eV per atom.", "A label such as O1 counts that element's sites, in the structure's order.", "The formation energy is relative to bcc Rb, α-U, hcp Ru and O₂ molecules.", "Our list of phases has no other structure of this formula, so none was compared.", "Uranium has no stable isotope, so this crystal is radioactive.", "The magnetic orders were compared without spin–orbit coupling, which is strong on Ru, and can change which is lowest.", "r²SCAN can choose the wrong magnetic order, or give one to a crystal that really has none."], "caution": "Some of these results are doubtful; see the notes after them.", "structure": {"cell": {"a": 7.229, "b": 7.818, "c": 10.518}, "sites": [["Rb", "4e", 0, 0.25, 0.5974], ["U", "4a", 0, 0, 0], ["Ru", "4c", 0.25, 0.25, 0.25], ["O", "4e", 0, 0.25, 0.2962], ["O", "4e", 0, 0.25, 0.9211], ["O", "16j", 0.2054, 0.0732, 0.1232]], "relaxed_in": "r²SCAN", "before_relaxation": {"source": "a calculated one from the Alexandria database", "space_group": "Imma", "cell": {"a": 7.26, "b": 7.879, "c": 10.693}, "sites": [["Rb", "4e", 0, 0.25, 0.6129], ["U", "4a", 0, 0, 0], ["Ru", "4c", 0.25, 0.25, 0.25], ["O", "4e", 0, 0.25, 0.2889], ["O", "4e", 0, 0.25, 0.922], ["O", "16j", 0.2058, 0.0716, 0.1225]]}}, "values": {"formation_energy_eV_per_atom": -2.248, "energy_above_hull_meV_per_atom": 25, "cohesive_energy_eV_per_atom": 5.53, "band_gap_eV": 0.85, "gap_is_direct": false, "least_direct_gap_eV": 0.96, "density_g_per_cm3": 5.82, "volume_Å3_per_atom": 16.51, "magnetic_order": "antiferromagnetic", "kind_of_order_is_decided_in_this_method": true, "net_moment_μB_per_formula_unit": 0.0, "formation_energy_with_spin_orbit_eV_per_atom": -2.279, "band_gap_with_spin_orbit_eV": 0.78, "dimensions_of_bonding": 3, "is_polar": false, "nearest_neighbours_Å": {"Ru–O": 1.87, "U–O": 2.05, "Rb–O": 3.17}, "neighbours": {"Rb": "12 O at 3.17 to 3.62 Å [6 more O at 4.07 to 4.15 Å]", "U": "6 O (4 at 2.05 and 2 at 2.12 Å) [UO₆ octahedron]", "Ru": "6 O (2 at 1.87 and 4 at 1.95 Å) [RuO₆ octahedron]", "O1": "2 Ru at 1.87 Å (150° apart) and 1 Rb at 3.17 Å", "O2": "2 U at 2.12 Å (134° apart) and 3 Rb (1 at 3.41 and 2 at 3.62 Å)", "O3": "1 Ru at 1.95 Å, 1 U at 2.05 Å and 2 Rb at 3.32 and 3.44 Å"}, "shortest_distances_of_other_pairs_Å": {"Ru–Ru": 3.61, "U–Ru": 3.74, "U–U": 3.91}, "lowest_mixture_of_other_formulas": [{"formula": "Rb2U2O7", "space_group": "Imma", "share_of_atoms": 0.611, "formation_energy_eV_per_atom": -3.064, "structure_is_by_analogy": true}, {"formula": "Ru2O5", "space_group": "C2/c", "share_of_atoms": 0.389, "formation_energy_eV_per_atom": -1.031, "structure_is_from": "Alexandria"}], "energy_above_that_mixture_meV_per_atom": 25}, "notes_on_the_results": {"notes": ["Through its 6 O, U shares corners with 2 U (U–O–U 134°) and 4 Ru. Through its 6 O, Ru shares corners with 4 U and 2 Ru (Ru–O–Ru 150°). That count leaves out Rb.", "The Rb₂U₂O₇ in the mixture lies 12 meV per atom below a measured form, which is in space group P2_1/c (COD 1529012).", "The band gap is indirect, from a point near k = (0.4, 0, 0.03) to the zone-boundary point k = (0, 0, 1). The least direct gap lies at a point near k = (0.42, 0.38, 0.51). Here k is in the reciprocal axes of the conventional cell.", "Without a U, the gap in r²SCAN of a compound with moments on an open d shell can be several times too narrow."]}, "run_times": {"relaxation_and_ground_state": ["The learned potential PET-OMat, first guess at the structure, which DFT may not use (18 atoms): 10 s on 4 vCPUs (AMD EPYC).", "r²SCAN single point, 2 runs (18 atoms): 15 s (5×5×5 k-mesh, light settings) and 25 s (45 k-points, spin-polarised) on 4 vCPUs (Intel Xeon).", "r²SCAN single point, 10 runs (spin-polarised): from 12 s (18 atoms, 128 k-points, light settings) to 58 s (36 atoms, 64 k-points, light settings) on 16 vCPUs (Intel Xeon), summing to 5.0 min.", "r²SCAN relaxation, 3 runs (spin-polarised): from 2.1 min (18 atoms, 4×4×4 k-mesh, 8 steps) to 9.1 min (36 atoms, 32 k-points, 9 steps) on 16 vCPUs (Intel Xeon), summing to 14 min.", "r²SCAN single point with band energies, 3 runs (18 atoms, spin-polarised): from 13 s (48 k-points, bands at 18 k-points) to 31 s (5×5×5 k-mesh, bands at 146 k-points) on 16 vCPUs (Intel Xeon), summing to 71 s.", "r²SCAN+SOC single point with band energies (18 atoms, 48 k-points, bands at 18 k-points): 40 s on 16 vCPUs (Intel Xeon).", "Together these used 5.7 vCPU-hours."]}}